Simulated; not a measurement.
{"material": "amorphous Be₀.₆Zr₀.₄O₁.₄ on GaN", "family": "amorphous insulators on GaN and silicon carbide", "design": {"channel": "GaN", "host": "Be", "guest": "Zr", "share": 0.4, "nitrogen": 0}, "what": "one cell of amorphous Be₀.₆Zr₀.₄O₁.₄", "formula": "Be30Zr20O70", "method": "Quenched from the melt with the learned potential PET-MAD, which also gave the vibrations, and relaxed with its cell in r²SCAN (our DFT code). The gap with vibrations is from one snapshot, so its difference from the gap at rest is noisy. A gap is at Γ. It passes over one filled level for every 20 anions, and up to as many empty ones that are spread over fewer than ten atoms. The optical permittivity is from r²SCAN in VASP.", "check_against_measurements": {"summary": "Barriers for holes were compared with 18 photoemission values from three groups, mostly of simple oxides on GaN. A change of insulator within one group's values was 0.63 eV off, against 1.03 eV for predicting no change, but among the metal oxides alone it was hardly better than predicting no change. Barriers for electrons failed the same check (1.6 eV off, no better than no change), and oxynitrides, the interface's own dipole and the other properties are unchecked.", "properties": {"barrier for holes": {"bar": "missed, with an error in a change of 0.63 eV, where 0.5 was allowed and predicting no change gives 1.03", "least_change_taken_as_resolved": "0.65 eV"}}, "failed": {"barrier for electrons": "an error in a change of 1.63 eV, against a bar of 0.50 and 1.60 for predicting no change"}}, "known_limit": "Against 12 measured cases on GaN and SiC, ten of this method's conduction edges were within about 0.8 eV, as often high as low. MgO's was about 3 eV too low, and that of an oxide of Al and Ti 1.5 eV too high. So a change in the barrier for electrons between insulators was no better than predicting none.", "caveats": ["By our own rule, a cell is partly crystallised if its cations' strongest Bragg peak is over half a perfect crystal's. Glassy ones have 0.15 to 0.4 of it, and some lie between.", "The hybrid's gaps of these glasses can miss those of real films by about 2 eV either way. Silica's is 9.9 eV against a measured 8.9 (Afanas'ev and Stesmans, 2000), and MgO's barriers on GaN are 2.3 eV for holes and 0.1 for electrons, against a measured 1.2 and 2.8 (Supardan and colleagues, 2019)."], "quench_ps": 14.4, "partly_crystallised": false, "density_g_cm3": 4.17, "optical_permittivity_zz": 3.738, "gap_ev": {"r2scan": 4.516, "hse06": 5.647, "dielectric_dependent_pbe0": 6.591, "dielectric_dependent_pbe0_with_vibrations": 6.412}, "cations": {"Be": {"anions_around": 3.833, "median_bond_angstrom": 1.625}, "Zr": {"anions_around": 6.75, "median_bond_angstrom": 2.138}}, "largest_force_left_ev_angstrom": 0.035, "structure_from_learned_potential": {"lattice_angstrom": [[10.891, 0.0, 0.0], [0.0, 10.891, 0.0], [0.0, 0.0, 10.891]], "sites_fractional": [["O", 0.0448, 0.7357, 0.845], ["O", 0.2564, 0.4862, 0.1097], ["O", 0.1221, 0.0954, 0.5833], ["O", 0.3209, 0.7186, 0.6368], ["O", 0.4458, 0.5507, 0.7903], ["O", 0.9847, 0.3176, 0.5446], ["O", 0.6836, 0.1878, 0.7758], ["Zr", 0.039, 0.6899, 0.2668], ["Zr", 0.0724, 0.5144, 0.5708], ["Zr", 0.8321, 0.5075, 0.1141], ["O", 0.4333, 0.8527, 0.8093], ["O", 0.487, 0.229, 0.175], ["O", 0.2816, 0.6419, 0.9205], ["O", 0.1854, 0.8221, 0.3538], ["Be", 0.4435, 0.8066, 0.1551], ["O", 0.2193, 0.5161, 0.6749], ["Be", 0.7517, 0.5687, 0.3789], ["Be", 0.2958, 0.4013, 0.6298], ["Zr", 0.7861, 0.5784, 0.8144], ["Zr", 0.1054, 0.6108, 0.9768], ["O", 0.6706, 0.3756, 0.1238], ["Zr", 0.4955, 0.5787, 0.4029], ["Zr", 0.3382, 0.4525, 0.9279], ["Be", 0.2827, 0.2193, 0.8268], ["Zr", 0.8079, 0.2724, 0.6591], ["Zr", 0.8714, 0.0601, 0.1648], ["Be", 0.4482, 0.3354, 0.2853], ["O", 0.472, 0.5372, 0.0415], ["O", 0.9661, 0.9316, 0.5312], ["Be", 0.1873, 0.7614, 0.6346], ["Be", 0.2394, 0.3176, 0.4052], ["Be", 0.2173, 0.837, 0.0398], ["O", 0.0871, 0.5746, 0.3965], ["O", 0.2091, 0.3302, 0.5417], ["Zr", 0.475, 0.7018, 0.9202], ["Zr", 0.733, 0.7838, 0.2427], ["Be", 0.2485, 0.0215, 0.6546], ["O", 0.1466, 0.1783, 0.9018], ["O", 0.7035, 0.5444, 0.9806], ["O", 0.4217, 0.9072, 0.2712], ["Zr", 0.8273, 0.0726, 0.8498], ["O", 0.7609, 0.1985, 0.2354], ["Be", 0.1019, 0.8725, 0.8197], ["O", 0.6986, 0.8888, 0.3928], ["O", 0.132, 0.7479, 0.1092], ["Be", 0.1481, 0.4166, 0.1798], ["O", 0.6535, 0.8744, 0.6254], ["O", 0.6454, 0.6284, 0.2817], ["O", 0.9533, 0.9039, 0.2692], ["Zr", 0.3827, 0.0879, 0.2675], ["Be", 0.1046, 0.2365, 0.5652], ["O", 0.3715, 0.9577, 0.5851], ["Be", 0.766, 0.2684, 0.0942], ["Be", 0.995, 0.0294, 0.647], ["O", 0.7212, 0.9182, 0.8772], ["O", 0.5802, 0.7925, 0.0727], ["O", 0.871, 0.6898, 0.1606], ["O", 0.9169, 0.264, 0.815], ["Be", 0.5041, 0.2265, 0.4494], ["O", 0.319, 0.087, 0.0856], ["O", 0.7144, 0.4376, 0.7226], ["Be", 0.3414, 0.7875, 0.3288], ["Be", 0.5954, 0.4482, 0.0161], ["O", 0.3856, 0.689, 0.2276], ["O", 0.4182, 0.4888, 0.569], ["O", 0.1728, 0.9334, 0.942], ["O", 0.7424, 0.168, 0.9962], ["Be", 0.6286, 0.2754, 0.2265], ["Be", 0.6727, 0.8879, 0.01], ["O", 0.7727, 0.293, 0.4752], ["O", 0.3363, 0.2681, 0.9692], ["O", 0.1959, 0.8876, 0.7043], ["O", 0.2026, 0.0936, 0.3068], ["O", 0.6367, 0.7026, 0.8178], ["Zr", 0.9072, 0.3095, 0.3572], ["O", 0.1267, 0.3389, 0.3184], ["O", 0.554, 0.3497, 0.9074], ["Be", 0.2272, 0.1959, 0.0317], ["O", 0.3613, 0.8377, 0.0383], ["Zr", 0.0181, 0.3157, 0.955], ["O", 0.8389, 0.4705, 0.3083], ["O", 0.0042, 0.9893, 0.7937], ["Zr", 0.8173, 0.8253, 0.5332], ["O", 0.5142, 0.0864, 0.4125], ["O", 0.3446, 0.3312, 0.7505], ["O", 0.4492, 0.7538, 0.4399], ["Zr", 0.0819, 0.971, 0.3868], ["O", 0.9619, 0.0747, 0.006], ["Be", 0.6959, 0.8226, 0.7622], ["O", 0.9874, 0.1424, 0.2984], ["O", 0.8999, 0.3263, 0.1032], ["Be", 0.3738, 0.5534, 0.1672], ["O", 0.8416, 0.6937, 0.4043], ["Be", 0.1188, 0.2064, 0.2501], ["O", 0.1475, 0.4347, 0.9055], ["O", 0.0642, 0.7057, 0.6022], ["O", 0.1346, 0.265, 0.1159], ["O", 0.514, 0.1065, 0.9518], ["O", 0.0384, 0.5255, 0.1541], ["O", 0.8349, 0.7498, 0.7087], ["O", 0.4104, 0.4703, 0.2823], ["Be", 0.3501, 0.8472, 0.6863], ["Be", 0.6472, 0.3664, 0.4681], ["Be", 0.9804, 0.693, 0.7185], ["Be", 0.6185, 0.2048, 0.9081], ["O", 0.31, 0.0905, 0.7699], ["Be", 0.0789, 0.0468, 0.9132], ["O", 0.5627, 0.2863, 0.5702], ["O", 0.9407, 0.5429, 0.7006], ["Zr", 0.5303, 0.3883, 0.7186], ["O", 0.3644, 0.257, 0.3775], ["O", 0.9273, 0.5181, 0.9437], ["Zr", 0.5243, 0.9186, 0.4916], ["Zr", 0.3727, 0.993, 0.9131], ["Be", 0.3516, 0.5872, 0.6682], ["O", 0.6575, 0.5139, 0.4777], ["O", 0.5777, 0.3215, 0.3516], ["Be", 0.4376, 0.1919, 0.0422], ["O", 0.862, 0.0957, 0.6559], ["O", 0.7473, 0.9337, 0.1229]]}, "structure_after_r2scan": {"lattice_angstrom": [[10.864, 0.122, -0.085], [0.122, 10.91, 0.156], [-0.085, 0.156, 10.804]], "sites_fractional": [["O", 0.0475, 0.7386, 0.8432], ["O", 0.2523, 0.4888, 0.108], ["O", 0.1201, 0.1004, 0.5817], ["O", 0.3166, 0.7207, 0.634], ["O", 0.4471, 0.5512, 0.7899], ["O", 0.9832, 0.3228, 0.5454], ["O", 0.6817, 0.1924, 0.7787], ["Zr", 0.0407, 0.6962, 0.2625], ["Zr", 0.0699, 0.5179, 0.5694], ["Zr", 0.8293, 0.5107, 0.1164], ["O", 0.4298, 0.8519, 0.8067], ["O", 0.4859, 0.2273, 0.1746], ["O", 0.2809, 0.6424, 0.9174], ["O", 0.1939, 0.824, 0.3558], ["Be", 0.4461, 0.8037, 0.1562], ["O", 0.2188, 0.5186, 0.674], ["Be", 0.7507, 0.5659, 0.3816], ["Be", 0.296, 0.4041, 0.6281], ["Zr", 0.7845, 0.5787, 0.8118], ["Zr", 0.1058, 0.6096, 0.9773], ["O", 0.6702, 0.3754, 0.1272], ["Zr", 0.494, 0.5766, 0.3994], ["Zr", 0.3375, 0.4533, 0.9252], ["Be", 0.2822, 0.2204, 0.8257], ["Zr", 0.8067, 0.2766, 0.6588], ["Zr", 0.8708, 0.0572, 0.1641], ["Be", 0.4452, 0.3329, 0.2864], ["O", 0.4698, 0.5346, 0.0439], ["O", 0.9641, 0.9386, 0.5306], ["Be", 0.182, 0.7638, 0.6327], ["Be", 0.2407, 0.3186, 0.4052], ["Be", 0.2208, 0.8339, 0.0365], ["O", 0.0928, 0.5795, 0.3951], ["O", 0.2088, 0.3343, 0.5412], ["Zr", 0.4771, 0.6981, 0.9195], ["Zr", 0.7264, 0.7815, 0.2438], ["Be", 0.2462, 0.0255, 0.6515], ["O", 0.1463, 0.1796, 0.9003], ["O", 0.6989, 0.5433, 0.9785], ["O", 0.4273, 0.9046, 0.2696], ["Zr", 0.8283, 0.0736, 0.8504], ["O", 0.7609, 0.1949, 0.2373], ["Be", 0.1025, 0.8749, 0.8177], ["O", 0.6977, 0.8872, 0.3917], ["O", 0.1343, 0.7475, 0.1067], ["Be", 0.1456, 0.4197, 0.182], ["O", 0.6582, 0.8785, 0.6259], ["O", 0.6445, 0.6234, 0.2786], ["O", 0.96, 0.8995, 0.2722], ["Zr", 0.3853, 0.0862, 0.2682], ["Be", 0.1045, 0.242, 0.5657], ["O", 0.3679, 0.9594, 0.58], ["Be", 0.7676, 0.2702, 0.0981], ["Be", 0.9923, 0.0335, 0.6449], ["O", 0.7235, 0.9191, 0.8776], ["O", 0.5842, 0.7916, 0.0737], ["O", 0.8674, 0.6918, 0.1621], ["O", 0.9157, 0.2648, 0.8171], ["Be", 0.5063, 0.222, 0.4516], ["O", 0.3214, 0.0838, 0.0842], ["O", 0.7116, 0.4396, 0.7229], ["Be", 0.3447, 0.788, 0.3315], ["Be", 0.5942, 0.4465, 0.0174], ["O", 0.3885, 0.6866, 0.2311], ["O", 0.4167, 0.4887, 0.5696], ["O", 0.1764, 0.9336, 0.9392], ["O", 0.7467, 0.1696, 0.0008], ["Be", 0.627, 0.2717, 0.2269], ["Be", 0.6752, 0.8875, 0.01], ["O", 0.7726, 0.2864, 0.4729], ["O", 0.3349, 0.2678, 0.9685], ["O", 0.1926, 0.8901, 0.6998], ["O", 0.2062, 0.0916, 0.3067], ["O", 0.636, 0.7066, 0.8155], ["Zr", 0.9058, 0.3047, 0.3551], ["O", 0.1255, 0.3361, 0.317], ["O", 0.5529, 0.3488, 0.9112], ["Be", 0.2274, 0.1946, 0.0301], ["O", 0.3643, 0.8326, 0.0372], ["Zr", 0.0166, 0.3187, 0.9563], ["O", 0.8401, 0.47, 0.3116], ["O", 0.0046, 0.9926, 0.7935], ["Zr", 0.8215, 0.8258, 0.5324], ["O", 0.5193, 0.0838, 0.413], ["O", 0.3453, 0.3317, 0.7504], ["O", 0.4544, 0.7504, 0.4436], ["Zr", 0.0869, 0.971, 0.3893], ["O", 0.9649, 0.0722, 0.0075], ["Be", 0.6992, 0.8254, 0.7634], ["O", 0.99, 0.139, 0.2968], ["O", 0.9001, 0.3284, 0.1085], ["Be", 0.3706, 0.552, 0.1673], ["O", 0.836, 0.6895, 0.4103], ["Be", 0.1197, 0.2046, 0.2498], ["O", 0.1454, 0.4359, 0.9042], ["O", 0.058, 0.71, 0.5992], ["O", 0.1359, 0.264, 0.1145], ["O", 0.5165, 0.105, 0.9531], ["O", 0.0364, 0.5275, 0.1546], ["O", 0.8358, 0.7508, 0.7122], ["O", 0.4031, 0.4672, 0.2854], ["Be", 0.3451, 0.8479, 0.683], ["Be", 0.6464, 0.3619, 0.4661], ["Be", 0.9801, 0.6937, 0.7201], ["Be", 0.6199, 0.2053, 0.9127], ["O", 0.3101, 0.0922, 0.7676], ["Be", 0.0804, 0.0481, 0.913], ["O", 0.5641, 0.284, 0.571], ["O", 0.9412, 0.5444, 0.7019], ["Zr", 0.5304, 0.3857, 0.7185], ["O", 0.3642, 0.2527, 0.3793], ["O", 0.9249, 0.5209, 0.9451], ["Zr", 0.5254, 0.9155, 0.494], ["Zr", 0.3758, 0.9917, 0.9125], ["Be", 0.3505, 0.589, 0.6662], ["O", 0.6567, 0.5069, 0.4768], ["O", 0.5763, 0.3175, 0.3508], ["Be", 0.4372, 0.1883, 0.0416], ["O", 0.8582, 0.0997, 0.6567], ["O", 0.7475, 0.9334, 0.1239]]}, "run_times": ["r²SCAN and HSE06 on the channel's crystal in our DFT code (4 atoms): 11 s on 16 vCPUs (Intel Xeon).", "melt, quench and vibrations of the glass with PET-MAD, 6 runs (120 atoms): 2,564 to 3,360 s each on 4 vCPUs (AMD EPYC).", "r²SCAN relaxation of the glass in our DFT code, 6 runs (120 atoms): 174 to 343 s each on 16 vCPUs (AMD EPYC, Intel Xeon).", "levels of the glass in our DFT code, once with HSE06 and twice with dielectric-dependent PBE0, 6 runs (120 atoms): 174 to 747 s each on 16 vCPUs (AMD EPYC, Intel Xeon).", "melt and quench of the insulator on the channel with PET-MAD, 10 runs (304 atoms): 1,406 to 2,972 s each on 16 vCPUs (AMD EPYC).", "r²SCAN relaxation of the stack in our DFT code, 10 runs (394 atoms): 328 to 767 s each on 16 vCPUs (AMD EPYC, Intel Xeon)."]}